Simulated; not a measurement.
{"formula": "Rh2VSn", "space_group": "I4/mmm", "property": "relaxed structure and ground state", "method": {"name": "vdW-DF2", "program": "VASP 6.6.1", "in_general": "The crystal is relaxed with density functional theory in VASP, a plane-wave PAW code, using vdW-DF2, a nonlocal van der Waals functional, with spin. DFT starts from a learned potential's guess (PET-MAD or PET-OMat) where that lies near the starting structure, and from the starting structure too where the guess goes far. A few collinear magnetic orders are tried wherever a moment survives, and the relaxation keeps the starting symmetry unless such an order lowers it. All this is at 0 K, for perfectly ordered crystals, without zero-point energy, spin–orbit coupling or a Hubbard U. VASP gives the energies, forces and stresses, and our own optimiser moves the atoms and the cell, with the stress corrected for the finite cutoff.", "caveats": ["This functional's exchange is a GGA's, which makes a magnetic insulator's gap far too narrow, or closes it. In our test rev-vdW-DF2 gave NiCl₂ 1.0 eV, where HSE06 gave 4.2."]}, "notes": ["This functional's exchange is a GGA's, which makes a magnetic insulator's gap far too narrow, or closes it. In our test rev-vdW-DF2 gave NiCl₂ 1.0 eV, where HSE06 gave 4.2."], "caution": "Some of these results are doubtful; see the notes after them.", "values": {"volume_Å3_per_atom": 16.68, "density_g_per_cm3": 9.35, "formation_energy_eV_per_atom": -0.248, "band_gap_eV": 0.0, "magnetic_order": "ferromagnetic", "net_spin_moment_μB_per_formula_unit": 1.46, "largest_atomic_spin_moment_μB": 1.31}, "structure": {"cell": {"a": 4.207, "c": 7.539}, "sites": [["Rh", "4d", 0, 0.5, 0.25], ["V", "2a", 0, 0, 0], ["Sn", "2b", 0, 0, 0.5]], "relaxed_in": "vdW-DF2", "starting_structure": "a measured one from the Crystallography Open Database", "before_relaxation": {"space_group": "I4/mmm", "cell": {"a": 4.062, "c": 7.291}, "sites": [["Rh", "4d", 0, 0.5, 0.25], ["V", "2a", 0, 0, 0], ["Sn", "2b", 0, 0, 0.5]]}}, "measured": ["Measured at an unlisted temperature: a = 4.062 Å and c = 7.291 Å (Suits, Solid State Communications 18, 423, 1976; COD 1522974). The relaxed volume is 10.9% larger."], "notes_on_the_results": {"notes": ["Relaxed Rh₂VSn: space group I4/mmm, 4 atoms in the primitive cell, 16.68 Å³ per atom, 9.35 g/cm³", "Neighbours: Rh has 4 V at 2.82 Å, 4 Sn at 2.82 Å and 4 Rh at 2.97 Å [cuboctahedron]. V has 8 Rh at 2.82 Å and 4 Sn at 2.97 Å [cuboctahedron]. Sn has 8 Rh at 2.82 Å and 4 V at 2.97 Å [cuboctahedron].", "Formation energy: −0.248 eV per atom, from fcc Rh (space group Fm-3m), bcc V (space group Im-3m) and grey Sn (space group Fd-3m).", "Magnetism: undecided, since the lowest states are too close to rank with confidence. One has opposed spins and no net moment, and the results here are for another, which is ferromagnetic, with a net moment of 1.46 μB per formula unit (μ₀M = 0.255 T). The moments within atomic spheres, whose radii are about 0.4 of each atom's shortest bond and so grow with it, are V 1.31 μB.", "No state is clearly lower than this one, of those found from six collinear starts. On the structure relaxed from parallel spins, rougher runs with fewer k-points give the states these energies in meV per V, by the share of V–V pairs that are opposed: half at 4.21 Å and half at 4.80 Å, 0.0; parallel, 0; none at 4.21 Å and all at 4.80 Å, +1.4; 1/4 at 4.21 Å and 1/4 at 4.80 Å, +7.1; all at 4.21 Å and half at 4.80 Å, +15.7. With each relaxed and with the full k-points, the best other state lies 1.2 meV per V lower. That is within these runs' error, and here parallel spins are shown. The list leaves out the state without moments, which lies at +161.", "Band gap (vdW-DF2): none, so it is a metal. The density of states at the Fermi level, averaged over about 0.1 eV, is 1.10 per eV per atom. Its spin polarisation is 59%, in favour of the majority spin."]}, "run_times": {"this_calculation": ["VASP, vdW-DF2 single point, 8 runs: from 26 s (4 atoms, 75 k-points, spin-polarised, light settings) to 22 min (8 atoms, 980 k-points, spin-polarised) on 16 vCPUs, summing to 32 min.", "VASP, vdW-DF2 single point (16 atoms, 128 k-points, spin-polarised, light settings): 7.4 min on 32 vCPUs (AMD EPYC).", "The learned potential PET-OMat, finite-difference Hessian to precondition DFT's relaxation, 4 runs: from 9 s to 11 s (both of those: 4 atoms) on 4 vCPUs (AMD EPYC), summing to 40 s.", "VASP, vdW-DF2 relaxation, 4 runs (spin-polarised, 3 steps): from 2.6 min (4 atoms, 7×7×7 k-mesh) to 74 min (8 atoms, 980 k-points) on 16 vCPUs, summing to 97 min.", "VASP, vdW-DF2 single point with band energies (4 atoms, 1,960 k-points, bands at 153 k-points, spin-polarised): 4.5 min on 16 vCPUs (AMD EPYC).", "Together these used 39 vCPU-hours."]}}